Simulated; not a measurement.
{"formula": "HgZnSe2", "space_group": "I-42d", "property": "point defect", "of": {"defect": "Hg on Zn's site"}, "method": {"name": "HSE06 supercell at one k-point, with the atoms held where r²SCAN+rVV10 left them after a search in PBEsol, and corrected for its size", "program": "VASP 6.6.1, with our DFT code for the band gap and the permittivities, and pydefect 0.10.1 for the correction"}, "notes": ["An electron that might trap itself beside it wasn't sought. Only the nearest neighbours are listed, so longer bonds may be left out."], "caution": "Some of these results are doubtful; see the notes after them.", "values": {"host_band_gap_eV": 1.0, "stable_charges": [0], "transition_levels": []}, "structure": {"cell": {"a": 5.914, "c": 11.631}, "sites": [["Hg", "4a", 0, 0, 0], ["Zn", "4b", 0, 0, 0.5], ["Se", "8d", 0.2815, 0.25, 0.125]], "relaxed_in": "r²SCAN+rVV10", "starting_structure": "a calculated one from the Alexandria database"}, "ground_state": {"method": "r²SCAN+rVV10", "program": "our DFT code", "energy_above_hull_meV_per_atom": 17, "magnetic_order": "none"}, "notes_on_the_results": {"notes": ["Charges from +2 to −2 were calculated, in a supercell of 48 atoms whose images lie 11.0 Å apart. There, at one mean-value k-point, away from Γ, VASP relaxed 17 defect structures with PBEsol, and then, with r²SCAN+rVV10, the best at each charge that the defect held. A relaxation stops, often at its first step in the second functional, once it is predicted to gain under 4 meV more in the first or 8 meV in the second, and that gain is counted. One that runs out of steps may have up to 50 meV left. The size correction (after Kumagai and Oba) uses a static permittivity of 14.5 to 17.3 by axis, from our DFT code's perturbation theory with r²SCAN. That functional gives this crystal a direct gap of only 0.48 eV, so the permittivity is a rough one, from a coarse k-mesh that avoids the points of high symmetry.", "VASP then ran HSE06 on one of the defect's structures and on the perfect cell, with the atoms held. Those are the states that were stable in r²SCAN or might become so, and the hybrid hasn't tested any other charge. The valence-band top is the perfect cell's highest level, moved by r²SCAN's step from its k-point to the true top, and the gap of 1.0 eV is HSE06's by our DFT code. These values leave out spin–orbit coupling, which narrows the ground state's gap by 0.08 eV.", "The defect is neutral at every Fermi level, with no level found in the gap. No positive state was found to be stable in the gap. No negative state was found to be stable in the gap.", "Counting from the valence-band top, the study from r²SCAN+rVV10's energies, in the same gap, has no level in the gap.", "At a charge of 0, it has 4 Se at 2.62 Å, where Zn had 4 Se at 2.44 Å.", "The remaining notes are on the crystal's structure and ground state.", "Only estimates put some other structures of this formula higher, so one may still be lower. They rest partly on a stored DFT result in our DFT code's r²SCAN, shifted by a fit to the scale of our DFT code's r²SCAN+rVV10, and partly on a structure that a learned potential relaxed, and DFT didn't.", "In r²SCAN+rVV10, a gap as narrow as this crystal's is often half the real one, or less."], "on_the_method": {"known_error": "This sort of defect wasn't checked systematically, but donors' levels deeper than 0.1 eV were 0.3 eV from measured ones on average, and anion vacancies' 0.5 eV."}}, "run_times": {"this_property": ["Our DFT code, r²SCAN single point, 2 runs (8 atoms): 8 s (75 k-points) and 15 s (200 k-points) on 4 vCPUs (AMD EPYC).", "Our DFT code, r²SCAN single point with band energies, 2 runs (8 atoms, 147 k-points): 8 s (bands at 3 k-points) and 23 s (bands at 70 k-points) on 4 vCPUs (AMD EPYC).", "Our DFT code, HSE06 single point (8 atoms, 75 k-points): 44 s on 16 vCPUs (Intel Xeon).", "Our DFT code, r²SCAN single point with band energies (8 atoms, 5×5×5 k-mesh, bands at 4 k-points): 14 s on 4 vCPUs (Intel Xeon).", "Our DFT code, r²SCAN DFPT permittivity and Born charges with their ground state (8 atoms, 75 k-points): 23 min on 4 vCPUs (Intel Xeon).", "Our DFT code, r²SCAN DFPT Γ-point phonons with their ground state (8 atoms, 75 k-points): 12 min on 16 vCPUs (Intel Xeon).", "pydefect, finite-size charge corrections, 14 runs: 2 to 3 s each on 4 vCPUs (AMD EPYC), summing to 29 s.", "Its runs, timed or not, include those on the perfect crystal, and the semilocal search for the defect's structures."]}}